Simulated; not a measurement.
{"formula": "Sc6Ir2Ga", "space_group": "Immm", "property": "relaxed structure and formation energy", "method": {"name": "r²SCAN", "program": "dft", "known_error": "On alloys and other crystals with few anions or none in our tests, it missed measured formation enthalpies by 0.05 eV per atom and volumes by 1.5% on average. Its competing phases and elements may have used any of our builds. Put on one zero, their energies agreed within 0.13 meV per atom in nine of ten, but about one magnetic run in fifty ended in another state."}, "notes": ["A learned potential took the relaxation's first steps, and DFT finished it. No distortion of lower symmetry was looked for, except any that an order of spins or orbitals brings, so the crystal may be unstable against one.", "The values with spin–orbit coupling rest on a further run, with no atom moved. All the others leave it out.", "The hull is built from a list of measured and predicted phases of these elements, in the same method. Most of those were relaxed by a learned potential and then loosely by DFT, which in a few left the potential's cell as it was.", "In our tests the cohesive energies of 22 transition metals missed by 0.4 eV per atom on average, and a compound carries its elements' errors in proportion.", "The states at the Fermi level are averaged over about 0.1 eV.", "A label such as Sc1 counts that element's sites, in the structure's order.", "The formation energy is relative to hcp Sc (ferromagnetic in r²SCAN, unlike the real metal; the moments lower that metal by about 40 meV per Sc atom), fcc Ir and α-Ga.", "Our list of phases has no other structure of this formula, so none was compared."], "values": {"formation_energy_eV_per_atom": -0.708, "energy_above_hull_meV_per_atom": 57, "cohesive_energy_eV_per_atom": 5.29, "band_gap_eV": 0.0, "states_at_fermi_level_per_eV_per_atom": 0.92, "unenhanced_sommerfeld_coefficient_mJ_per_K2_per_mol_of_atoms": 2.17, "density_g_per_cm3": 6.47, "volume_Å3_per_atom": 20.64, "magnetic_order": "none", "formation_energy_with_spin_orbit_eV_per_atom": -0.704, "band_gap_with_spin_orbit_eV": 0.0, "states_at_fermi_level_with_spin_orbit_per_eV_per_atom": 0.9, "dimensions_of_bonding": 3, "is_polar": false, "nearest_neighbours_Å": {"Sc–Ir": 2.58, "Sc–Ga": 2.91}, "neighbours": {"Sc1": "3 Ir (1 at 2.58 and 2 at 2.80 Å), 1 Ga at 3.08 Å and 10 Sc at 3.22 to 3.59 Å", "Sc2": "2 Ir at 2.59 and 2.88 Å, 2 Ga at 2.91 and 3.07 Å and 9 Sc at 3.24 to 3.52 Å", "Sc3": "3 Ir (1 at 2.81 and 2 at 2.82 Å), 2 Ga at 2.94 and 3.39 Å and 9 Sc at 3.18 to 3.59 Å", "Ir1": "8 Sc (2 at 2.59, 4 at 2.80 and 2 at 2.81 Å), 1 Ga at 2.92 Å and 1 Ir at 2.94 Å", "Ir2": "8 Sc (2 at 2.58, 4 at 2.82 and 2 at 2.88 Å) and 1 Ir at 2.65 Å", "Ga1": "8 Sc (4 at 2.91 and 4 at 2.94 Å) and 2 Ir at 2.92 Å", "Ga2": "12 Sc (4 at 3.07, 4 at 3.08 and 4 at 3.39 Å) [icosahedron]"}, "lowest_mixture_of_other_formulas": [{"formula": "Sc11Ir4", "space_group": "Fm-3m", "share_of_atoms": 0.595, "formation_energy_eV_per_atom": -0.746, "structure_is_from": "the Materials Project"}, {"formula": "Sc3Ga2", "space_group": "I4/mcm", "share_of_atoms": 0.278, "formation_energy_eV_per_atom": -0.643, "structure_is_from": "the Materials Project"}, {"formula": "ScIr", "space_group": "Pm-3m", "share_of_atoms": 0.127, "formation_energy_eV_per_atom": -1.122, "structure_is_from": "the Materials Project"}], "energy_above_that_mixture_meV_per_atom": 57}, "structure": {"cell": {"a": 8.778, "b": 8.771, "c": 9.65}, "sites": [["Sc", "8l", 0, 0.2006, 0.1669], ["Sc", "8m", 0.2992, 0, 0.2401], ["Sc", "8n", 0.3191, 0.2822, 0], ["Ir", "4e", 0.1676, 0, 0], ["Ir", "4i", 0, 0, 0.3626], ["Ga", "2b", 0, 0.5, 0.5], ["Ga", "2d", 0.5, 0, 0.5]], "relaxed_in": "r²SCAN", "before_relaxation": {"source": "a calculated one from the Alexandria database", "space_group": "Immm", "cell": {"a": 8.762, "b": 8.806, "c": 9.702}, "sites": [["Sc", "8l", 0, 0.2031, 0.1675], ["Sc", "8m", 0.2992, 0, 0.241], ["Sc", "8n", 0.3188, 0.2815, 0], ["Ir", "4e", 0.1671, 0, 0], ["Ir", "4i", 0, 0, 0.3619], ["Ga", "2b", 0, 0.5, 0.5], ["Ga", "2d", 0.5, 0, 0.5]]}}, "notes_on_the_results": {"notes": ["No lower state came from starting with parallel or opposed spins."]}, "run_times": {"relaxation_and_ground_state": ["The learned potential PET-MAD, first guess at the structure, which DFT may not use (18 atoms): 15 s on 4 vCPUs (AMD EPYC).", "r²SCAN single point, 2 runs (18 atoms): 32 s (96 k-points, light settings) and 74 s (3×3×3 k-mesh, spin-polarised) on 4 vCPUs (Intel Xeon).", "r²SCAN single point, 18 runs (18 atoms): from 8 s to 50 s (both of those: 96 k-points, spin-polarised, light settings) on 16 vCPUs, summing to 9.1 min.", "r²SCAN relaxation (18 atoms, 108 k-points, 5 steps): 27 s on 16 vCPUs (Intel Xeon).", "r²SCAN single point with band energies (18 atoms, 5×5×5 k-mesh, bands at 102 k-points): 39 s on 16 vCPUs (Intel Xeon).", "r²SCAN single point with density of states (18 atoms, 4×4×4 k-mesh, 8×8×8 k-mesh for the density of states): 12 s on 16 vCPUs (AMD EPYC).", "r²SCAN+SOC single point with density of states (18 atoms, 4×4×4 k-mesh, 8×8×8 k-mesh for the density of states): 1.8 min on 16 vCPUs (Intel Xeon).", "Together these used 3.4 vCPU-hours."]}}